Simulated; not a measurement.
{"material": "amorphous SiO₂/largely crystalline HfO₂ with an oxide layer of 75% Ba and 25% Rb", "family": "dipole layers between amorphous silica and largely crystalline hafnia", "design": {"dopant": "Ba", "codopant": "Rb", "share": 25}, "added_cations_1e14_per_cm2": {"Ba": 5.44, "Rb": 1.81}, "method": "Learned potentials made this structure. NEP89 quenched the two films, and PET-MAD relaxed them, and then, with every mass set to 25 u, melted the middle of the stack at 5000 K, held it at 3200 K for 4.5 ps, cooled it to 1400 K in 9 ps and then to 100 K, and relaxed it. r²SCAN at 500 eV (PAW, Γ point, dipole correction) then relaxed it for up to 12 steps, towards 0.12 eV/Å. Atoms tagged 0 stayed where the potentials put them, and those tagged 2 moved as one body. The undoped stacks' and crystalline oxides' values were calculated beforehand in the DFT code, with the same PAW files. A threshold shift is the vacuum step of a blank, which is the same stack with a layer of HfO₂, less this stack's.", "check_against_measurements": "This method missed its check: for six elements, differences between mean shifts were 0.32 V off, where 0.25 was allowed and predicting no change gives 0.44. That supports a large change's direction, and not its size. The other quantities are unchecked. No measured shift was compared for Ba. No measured shift was compared for Rb.", "limits": "There is no silicon channel, gate metal or fixed charge, and the layer was put at the interface by hand. The potentials have no explicit long-range electrostatics. PET-MAD's energies favour large dipoles more than r²SCAN's do, so it probably exaggerates differences between layers. The slab's free faces can set its gap. The melt's height is fixed by an assumed volume for each oxide, which the added thickness mostly repeats.", "note": "This is one small glass. Its step scatters from glass to glass by 0.6 to 1.2 V, depending on the layer, so only the mean of many is a prediction. A state's shares are as the DFT code divides it among the atoms, and another division would give other shares.", "zero_of_the_shifts": "The blank only adds HfO₂ to HfO₂, which should shift nothing, yet its vacuum step lies 0.26 ± 0.05 V from that of the stack with no layer, for an unknown cause. So the zero of these shifts is unsure by about that much, and those from the blank were mostly more negative than the measured ones.", "threshold_shift_of_all_cells_V": {"mean": -1.419, "standard_error": 0.091, "cells": 123, "mean_from_the_stack_with_no_layer": -1.155}, "r2SCAN": {"vacuum_step_hafnia_less_silica_eV": 0.32, "slab_gap_eV": 2.987, "highest_filled_state_shares": {"O": 0.94, "Si": 0.0, "Hf": 0.04, "Ba": 0.02, "Rb": 0.0}, "lowest_empty_state_shares": {"O": 0.54, "Si": 0.07, "Hf": 0.01, "Ba": 0.18, "Rb": 0.2}, "threshold_shift_V": -1.411, "largest_force_left_eV_per_angstrom": 0.04, "dopants": {"Ba": {"effective_coordination_number": 4.99, "oxygen_bond_angstrom": 2.663, "share_of_its_oxygens_on_Si": 0.5, "share_of_its_oxygens_on_Hf": 0.54}, "Rb": {"effective_coordination_number": 5.24, "oxygen_bond_angstrom": 2.934, "share_of_its_oxygens_on_Si": 1.0, "share_of_its_oxygens_on_Hf": 0.09}}, "Si_O_Si_bridges": 43, "oxygens_on_one_Si": 10, "O_O_bonds": 0}, "structure_from_the_learned_potentials": {"cell_angstrom": [10.5, 10.5, 30.0], "elements": "O O O Si O O Si Si O O O O O O Si O O Si Si O O O Si O O Si Si Si Si O O O Si Si O O O O O O O O O Si O Si O O O O O O Si Si Si O Si O Si O Si O O Si O Si Si O O O O O O O Hf Hf O O O Hf O O O Hf O Hf Hf O O O O Hf O Hf O O Hf O Hf O Hf O O Hf O Hf O O O O O O Hf O O O O Hf Hf Hf O O O O O Hf O Hf O O O Hf Hf Hf O O Hf O Hf O O O O O Ba O O O Ba Rb O Ba Rb O Ba Ba O O Ba", "tags": "010101000100110001111001111100000010100001110011001100111000000011110011212111122111122221111111211112222122122221112211222111121211211221221121111111111111111", "positions_angstrom": [[1.491, 1.993, 8.906], [2.621, 2.269, 12.836], [9.067, 2.102, 5.4], [4.239, 8.934, 12.059], [9.126, 8.83, 7.558], [0.464, 3.895, 12.277], [10.117, 4.784, 8.282], [3.852, 3.66, 6.569], [1.049, 8.034, 7.624], [5.928, 8.373, 9.437], [8.272, 7.332, 5.557], [5.706, 0.946, 8.127], [7.202, 2.108, 9.912], [0.286, 10.141, 9.062], [5.2, 6.271, 7.183], [8.322, 10.027, 5.362], [3.523, 3.583, 8.129], [0.571, 1.019, 9.823], [1.469, 3.286, 13.502], [2.53, 4.307, 10.391], [7.972, 7.988, 11.285], [2.605, 4.09, 5.656], [10.39, 8.672, 8.56], [1.408, 0.65, 11.179], [9.487, 6.034, 11.88], [8.326, 2.066, 11.14], [6.859, 8.95, 10.633], [9.769, 4.512, 11.411], [1.323, 4.971, 6.031], [8.034, 4.657, 5.754], [4.728, 7.453, 6.178], [4.507, 6.543, 8.631], [7.152, 0.854, 8.878], [3.943, 8.838, 6.473], [3.624, 8.274, 10.626], [4.949, 4.838, 6.479], [10.16, 4.66, 9.852], [9.481, 3.463, 7.578], [6.614, 1.457, 5.681], [8.233, 0.871, 7.659], [0.058, 4.29, 5.292], [7.586, 10.148, 9.857], [0.532, 2.383, 14.416], [4.357, 8.066, 9.201], [1.112, 4.947, 7.659], [1.286, 8.006, 6.012], [9.718, 1.712, 10.349], [3.598, 1.927, 10.365], [4.82, 10.1, 6.047], [6.773, 6.34, 7.445], [8.391, 3.677, 11.524], [10.108, 7.664, 9.79], [9.26, 3.594, 5.96], [5.319, 1.043, 6.537], [2.696, 3.053, 9.453], [7.967, 9.318, 14.656], [2.861, 1.227, 11.644], [9.29, 6.03, 7.642], [9.034, 8.709, 5.933], [0.013, 8.662, 5.284], [8.076, 6.075, 6.561], [2.578, 8.879, 5.623], [1.52, 6.485, 5.534], [8.101, 0.973, 6.036], [5.838, 9.285, 11.836], [8.385, 9.656, 16.192], [9.571, 7.586, 11.335], [0.056, 8.33, 12.297], [3.565, 8.89, 8.052], [4.25, 2.17, 6.14], [3.647, 10.446, 12.262], [8.039, 1.194, 12.407], [6.911, 5.421, 24.01], [0.069, 5.146, 22.164], [4.199, 5.658, 24.11], [4.467, 9.333, 20.27], [2.998, 2.956, 18.098], [3.337, 0.546, 19.863], [0.956, 4.354, 16.922], [4.315, 1.756, 24.149], [8.223, 0.307, 24.152], [8.376, 1.38, 21.783], [2.938, 8.611, 19.055], [9.487, 8.849, 20.307], [10.128, 3.645, 20.194], [6.98, 7.349, 23.324], [1.416, 3.614, 22.541], [5.277, 7.371, 24.543], [10.496, 3.539, 24.129], [6.025, 0.243, 20.625], [8.616, 10.359, 19.353], [1.24, 3.872, 18.767], [5.601, 2.203, 18.463], [9.722, 1.598, 20.115], [8.108, 2.249, 18.898], [0.385, 10.318, 20.668], [9.573, 9.129, 23.945], [5.537, 5.333, 18.654], [4.201, 5.569, 20.284], [2.762, 5.657, 18.799], [9.35, 6.656, 17.586], [8.039, 8.107, 24.716], [8.326, 6.232, 22.179], [9.189, 5.158, 23.704], [5.706, 2.005, 22.716], [3.912, 2.359, 19.678], [2.729, 2.165, 23.068], [4.909, 5.446, 22.295], [7.612, 4.222, 20.946], [2.344, 5.071, 23.547], [2.993, 0.048, 24.309], [8.498, 9.062, 22.235], [6.401, 3.927, 22.562], [8.252, 5.042, 18.372], [3.32, 9.528, 22.002], [2.641, 6.651, 21.204], [10.272, 6.818, 24.19], [4.188, 8.985, 23.779], [6.267, 7.366, 18.243], [6.838, 0.552, 18.674], [4.646, 3.706, 24.624], [5.507, 0.066, 24.27], [8.034, 3.346, 23.608], [9.078, 5.935, 15.837], [5.146, 7.345, 20.076], [9.248, 5.497, 20.46], [5.217, 3.69, 20.608], [9.4, 1.85, 23.486], [5.695, 9.311, 18.475], [0.221, 0.401, 24.097], [5.573, 6.906, 16.513], [6.807, 3.802, 19.152], [6.843, 0.166, 22.644], [1.64, 7.212, 19.491], [7.379, 0.345, 16.726], [2.892, 7.399, 24.005], [1.702, 0.269, 22.576], [0.111, 8.259, 18.485], [1.308, 6.876, 22.798], [5.813, 8.82, 22.376], [0.405, 1.898, 22.004], [0.188, 5.759, 18.953], [0.85, 8.845, 22.912], [0.141, 7.296, 20.986], [1.568, 10.402, 17.74], [2.3, 4.547, 14.035], [2.507, 3.674, 20.691], [8.256, 7.261, 19.508], [3.471, 4.993, 16.361], [5.583, 4.333, 10.219], [0.436, 1.961, 18.527], [10.102, 0.019, 13.539], [5.978, 0.638, 14.175], [8.037, 8.244, 17.078], [2.135, 6.25, 12.115], [7.164, 7.002, 14.533], [3.989, 7.871, 13.176], [9.916, 10.158, 16.196], [9.475, 3.107, 16.295]]}, "structure_after_r2SCAN": {"cell_angstrom": [10.5, 10.5, 30.0], "elements": "O O O Si O O Si Si O O O O O O Si O O Si Si O O O Si O O Si Si Si Si O O O Si Si O O O O O O O O O Si O Si O O O O O O Si Si Si O Si O Si O Si O O Si O Si Si O O O O O O O Hf Hf O O O Hf O O O Hf O Hf Hf O O O O Hf O Hf O O Hf O Hf O Hf O O Hf O Hf O O O O O O Hf O O O O Hf Hf Hf O O O O O Hf O Hf O O O Hf Hf Hf O O Hf O Hf O O O O O Ba O O O Ba Rb O Ba Rb O Ba Ba O O Ba", "tags": "010101000100110001111001111100000010100001110011001100111000000011110011212111122111122221111111211112222122122221112211222111121211211221221121111111111111111", "positions_angstrom": [[1.491, 1.993, 8.906], [2.57, 2.263, 12.896], [9.067, 2.102, 5.4], [4.212, 8.956, 12.05], [9.126, 8.83, 7.558], [0.438, 3.867, 12.275], [10.117, 4.784, 8.282], [3.852, 3.66, 6.569], [1.049, 8.034, 7.624], [5.92, 8.398, 9.409], [8.272, 7.332, 5.557], [5.706, 0.946, 8.127], [7.198, 2.157, 9.851], [0.279, 10.156, 9.043], [5.2, 6.271, 7.183], [8.322, 10.027, 5.362], [3.523, 3.583, 8.129], [0.549, 1.032, 9.823], [1.42, 3.309, 13.554], [2.511, 4.331, 10.377], [7.931, 7.948, 11.237], [2.605, 4.09, 5.656], [10.39, 8.672, 8.56], [1.362, 0.682, 11.188], [9.598, 6.083, 11.87], [8.304, 2.148, 11.096], [6.838, 8.95, 10.626], [9.785, 4.548, 11.408], [1.323, 4.971, 6.031], [8.034, 4.657, 5.754], [4.728, 7.453, 6.178], [4.507, 6.543, 8.631], [7.152, 0.854, 8.878], [3.943, 8.838, 6.473], [3.62, 8.277, 10.619], [4.949, 4.838, 6.479], [10.172, 4.667, 9.844], [9.481, 3.463, 7.578], [6.614, 1.457, 5.681], [8.233, 0.871, 7.659], [0.058, 4.29, 5.292], [7.568, 10.168, 9.88], [0.468, 2.472, 14.507], [4.355, 8.068, 9.2], [1.112, 4.947, 7.659], [1.286, 8.006, 6.012], [9.69, 1.742, 10.319], [3.566, 1.956, 10.406], [4.82, 10.1, 6.047], [6.773, 6.34, 7.445], [8.374, 3.762, 11.474], [10.116, 7.695, 9.807], [9.26, 3.594, 5.96], [5.319, 1.043, 6.537], [2.682, 3.063, 9.458], [7.568, 9.779, 14.677], [2.804, 1.251, 11.675], [9.29, 6.03, 7.642], [9.034, 8.709, 5.933], [0.013, 8.662, 5.284], [8.076, 6.075, 6.561], [2.578, 8.879, 5.623], [1.52, 6.485, 5.534], [8.101, 0.973, 6.036], [5.812, 9.277, 11.826], [7.912, 10.144, 16.231], [9.547, 7.643, 11.35], [-0.061, 8.478, 12.322], [3.565, 8.89, 8.052], [4.25, 2.17, 6.14], [3.619, 10.462, 12.241], [7.943, 1.321, 12.368], [6.438, 5.965, 24.041], [-0.411, 5.679, 22.184], [3.726, 6.202, 24.14], [3.983, 9.853, 20.326], [2.53, 3.429, 18.171], [2.814, 1.072, 19.96], [0.538, 4.829, 16.936], [3.842, 2.299, 24.18], [7.75, 0.85, 24.182], [7.893, 1.931, 21.808], [2.46, 9.13, 19.104], [9.011, 9.38, 20.327], [9.656, 4.172, 20.221], [6.507, 7.892, 23.354], [0.944, 4.158, 22.571], [4.804, 7.915, 24.573], [10.024, 4.082, 24.16], [5.5, 0.815, 20.637], [8.101, 10.878, 19.394], [0.771, 4.38, 18.81], [5.117, 2.728, 18.48], [9.227, 2.13, 20.149], [7.627, 2.763, 18.913], [-0.108, 10.859, 20.652], [9.1, 9.673, 23.976], [5.036, 5.833, 18.706], [3.709, 6.072, 20.334], [2.283, 6.175, 18.817], [8.882, 7.141, 17.6], [7.566, 8.65, 24.747], [7.853, 6.775, 22.209], [8.716, 5.702, 23.734], [5.233, 2.549, 22.747], [3.463, 2.857, 19.75], [2.256, 2.709, 23.098], [4.436, 5.989, 22.326], [7.143, 4.772, 20.964], [1.872, 5.615, 23.577], [2.521, 0.591, 24.34], [8.025, 9.606, 22.265], [5.928, 4.471, 22.592], [7.736, 5.572, 18.348], [2.832, 10.038, 22.04], [2.151, 7.163, 21.225], [9.799, 7.362, 24.22], [3.715, 9.529, 23.81], [5.798, 7.858, 18.343], [6.343, 1.065, 18.697], [4.173, 4.25, 24.655], [5.034, 0.61, 24.3], [7.561, 3.889, 23.639], [8.658, 6.44, 15.837], [4.65, 7.857, 20.131], [8.773, 6.032, 20.508], [4.761, 4.196, 20.661], [8.927, 2.394, 23.517], [5.228, 9.809, 18.532], [-0.252, 0.944, 24.127], [5.091, 7.418, 16.601], [6.342, 4.32, 19.181], [6.37, 0.709, 22.674], [1.157, 7.724, 19.516], [6.884, 0.824, 16.729], [2.419, 7.942, 24.036], [1.229, 0.813, 22.607], [-0.368, 8.776, 18.509], [0.836, 7.42, 22.828], [5.341, 9.363, 22.407], [-0.07, 2.436, 22.026], [-0.29, 6.266, 18.968], [0.378, 9.389, 22.943], [-0.342, 7.829, 21.011], [1.128, 10.934, 17.822], [2.251, 4.596, 14.022], [2.051, 4.214, 20.71], [7.773, 7.772, 19.533], [3.1, 5.413, 16.494], [5.534, 4.352, 10.344], [-0.076, 2.495, 18.524], [9.87, 0.14, 13.675], [5.716, 1.112, 14.083], [7.566, 8.735, 17.092], [2.057, 6.288, 12.146], [6.641, 7.482, 14.671], [3.954, 7.891, 13.169], [9.44, 10.668, 16.255], [9.183, 3.43, 16.292]]}, "run_times": ["melt and quench of 2 cells with the learned potential PET-MAD, 64 runs (159 atoms): 1,761 to 6,635 s each on 4 vCPUs (AMD EPYC, Intel Xeon).", "r²SCAN relaxation, 123 runs (159 atoms): 126 to 4,817 s each on 16 vCPUs (AMD EPYC, Intel Xeon).", "HSE06 single point, 4 runs (159 atoms): 655 to 1,001 s each on 16 vCPUs (Intel Xeon)."]}